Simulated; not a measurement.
{"formula": "Pb2CoPuO6", "space_group": "C2/m", "property": "magnetic ordering temperature, exchange couplings and magnons", "method": {"name": "r²SCAN+U (U = 2.3 eV on Co and 1 eV on Pu) fit to collinear orders' energies, with a classical Monte Carlo", "program": "The DFT code and UppASD 6.0.2", "known_error": "On oxides and fluorides with a U it was mostly too low, and came within a quarter of the measured ordering temperature for 7 of 9 in our first test but only 1 of 11 in a second, where it gave 0.1 to 2 times the measured one, and it was far too high for a ferromagnetic iodide."}, "notes": ["The couplings are from the energies of collinear orders, with the relaxed crystal held. 23 runs were made, in cells of up to 20 atoms. The k-meshes have 64 to 125 points.", "The Curie–Weiss temperature is much rougher than an ordering temperature, and can have the wrong sign where couplings compete.", "With a U the couplings and magnons may still be too strong. Classical spins order too low, which can hide that in the temperature.", "The remaining notes are on the crystal's structure and ground state.", "In our tests on oxides, the gap in r²SCAN with a U missed measured ones by 0.5 eV on average, and was about as often too wide as too narrow.", "r²SCAN+U can choose the wrong magnetic order, or give one to a crystal that really has none."], "caution": "Some of these results are doubtful; see the notes after them.", "structure": {"cell": {"a": 9.869, "b": 5.806, "c": 5.993, "beta": 125.31}, "sites": [["Pb", "4i", 0.2557, 0, 0.7978], ["Co", "2a", 0, 0, 0], ["Pu", "2d", 0, 0.5, 0.5], ["O", "4i", 0.2653, 0, 0.331], ["O", "8j", 0.0529, 0.2459, 0.8085]], "relaxed_in": "r²SCAN+U (U = 2.3 eV on Co and 1 eV on Pu)", "starting_structure": "a calculated one from the Alexandria database"}, "values": {"curie_temperature_K": null}, "ground_state": {"method": "r²SCAN+U", "program": "dft", "energy_above_hull_meV_per_atom": 155, "magnetic_order": "ferromagnetic"}, "notes_on_the_results": {"notes": ["Because of the f moments of Pu, none of the figures below is given as a value.", "They are fitted to E = −Σ J e·e over pairs of unit vectors, so a positive J favours parallel spins. There are 13 couplings, out to 8.1 Å, which take in those of longer bonds. Of the couplings, 6 are too small to tell from none, and taken as none. The fit has no separate term for 2 bonds within that reach, the shortest at 7.10 Å, so their couplings are either missing or taken in by others. The fit misses the energies by 0.37 meV per spin, where those energies span 95 meV per spin. The spins are Co 3.0 and Pu 2.0 μB, by the orders' net moments. Spin–orbit coupling is left out, and the functional describes the f moments of Pu badly, so what follows may be far from the truth.", "The chief couplings in meV, each with the first atom's number of such neighbours: Co–Pu +18.9 (2 at 4.03 Å), +14.4 (4 at 4.17 Å); Co–Co −2.0 (2 at 5.81 Å), −1.8 (2 at 5.99 Å), +6.3 (2 at 8.06 Å); Pu–Pu −1.4 (2 at 5.81 Å), −0.6 (2 at 5.99 Å).", "All of one atom's couplings add up to: Co +100, Pu +91.3 meV.", "In the model this order is stable against every small turn, so no spiral, canting or other order lies lower.", "In a classical Monte Carlo (UppASD) it orders at 267 K, against 371 K in mean field. The Curie–Weiss temperature is +349 K for these classical spins.", "Magnons, by UppASD's linear spin-wave theory without anisotropy: their band is 159 meV wide, and the stiffness D of ħω = Dq² is 219 meV Å², the geometric mean of three principal values that run from 150 to 410. That is an exchange stiffness A of 3.1 pJ/m.", "With the same couplings, quantum spins that all had one S would have mean-field and Curie–Weiss temperatures (S + 1)/S times as large as these classical ones. But the model's moments differ in size, and if the real spins do too, no such factor holds.", "The remaining notes are on the crystal's structure and ground state.", "The ground state's moments on plutonium are the spins alone, without the orbital moments that spin–orbit coupling brings. The real moments on plutonium, and their order, may be quite different, or they may vanish."]}, "run_times": {"this_property": ["r²SCAN+U single point, 21 runs (20 atoms, spin-polarised): from 41 s (64 k-points) to 3.3 min (75 k-points) on 16 vCPUs (Intel Xeon), summing to 29 min.", "r²SCAN+U single point, 2 runs (10 atoms, 5×5×5 k-mesh, spin-polarised): 45 to 72 s each on 4 vCPUs (Intel Xeon).", "UppASD, classical Heisenberg Monte Carlo temperature scan with the model's ground state and spin waves (2 spins and 11 couplings per cell, supercells of some thousands of spins): 17 s on 16 vCPUs (Intel Xeon).", "Together these used 7.9 vCPU-hours."]}}